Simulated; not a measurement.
{"formula": "FeGe", "space_group": "P2_13", "property": "sound speeds, the Debye temperature, and rough estimates of the thermal conductivity", "method": {"name": "Christoffel's equation for sound, starting from the crystal as relaxed in rev-vdW-DF2", "program": "VASP 6.6.1", "in_general": "The elastic constants, from strained cells in the ground state's own method, give the speeds and the Debye temperature. Cahill's model gives the conductivity of a glass, and Slack's formula a rough one for the crystal, with no scattering calculated and the anharmonicity guessed from Poisson's ratio. In our test on 51 measured crystals, with r²SCAN's elastic constants, Slack's was typically off by a factor of 2.6, either way. The ground state's own program gives the stresses. Our own scripts fit the elastic constants to them, and apply the published formulas."}, "structure": {"cell": {"a": 4.635}, "sites": [["Fe", "4a", 0.1146, 0.1146, 0.1146], ["Ge", "4a", 0.4083, 0.4083, 0.4083]], "relaxed_in": "rev-vdW-DF2", "starting_structure": "a measured one from the Crystallography Open Database"}, "values": {"longitudinal_sound_speed_of_a_polycrystal_in_km/s": null, "shear_sound_speed_of_a_polycrystal_in_km/s": null, "Debye_mean_of_the_sound_speeds_in_km/s": null, "highest_sound_speed_in_any_direction_in_km/s": null, "lowest_sound_speed_in_any_direction_in_km/s": null, "acoustic_impedance_of_a_polycrystal_in_MRayl": null, "Debye_temperature_from_the_elastic_constants_in_K": null, "least_lattice_thermal_conductivity_at_300_K_by_Cahill's_model_in_W/(m_K)": null, "lattice_thermal_conductivity_at_300_K_by_Slack's_formula_in_W/(m_K)": null}, "notes_on_the_results": {"notes": ["Sound, from the elastic constants by VASP's rev-vdW-DF2: not settled, since a strained cell's calculation failed."]}, "run_times": {"this_calculation": ["The learned potential PET-OMat, finite-difference Hessian to precondition DFT's relaxation (8 atoms): 10 s on 4 vCPUs (AMD EPYC).", "VASP, rev-vdW-DF2 relaxation in a fixed cell for the elastic constants, unfinished (8 atoms, 15×15×15 k-mesh, spin-polarised): 6.0 h on 16 vCPUs (AMD EPYC).", "Together these used 96 vCPU-hours."]}}